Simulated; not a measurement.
{"material": "Si₀.₇₈₁₂₅Ge₀.₂₁₈₇₅/Si₀.₆₂₅Ge₀.₃₇₅ on Si(001)", "family": "junctions of silicon, germanium and tin", "design": {"substrate": "Si", "face": "001", "first": "Si0.78125Ge0.21875", "second": "Si0.625Ge0.375"}, "junction": "Si₀.₇₈₁₂₅Ge₀.₂₁₈₇₅/Si₀.₆₂₅Ge₀.₃₇₅ on Si(001)", "substrate": "Si", "face": "001", "method": "VASP. Each layer is strained to the substrate's lattice and relaxed in r²SCAN+rVV10. Its band edges are HSE06's, plus the shift that spin–orbit coupling gives the valence edge in r²SCAN. A superlattice of the two, relaxed in r²SCAN, lines them up. An alloy's conduction edge is the centre of its lowest unfolded valley. Its valence edge comes from the centre of its cell's three top levels, split again by the standard three-band formula, with its parents' calculated splitting under this strain and the cell's own strength of spin–orbit coupling.", "check_against_measurements": {"summary": "Against 19 measured junctions on (001), the barrier for holes missed by 0.10 eV on average, which passed narrowly. Most were measured by only one laboratory each, 17 have pure silicon as one side, and only three differ in tin, by up to 10%. The four barriers for electrons all join silicon to alloys with at most 35% germanium, so those in germanium-rich or tin alloys are unchecked, as are junctions of germanium with its tin alloys, the (110) face and the gaps.", "properties": {"barrier for holes": {"bar": "met", "least_change_taken_as_resolved": "0.2 eV"}, "barrier for electrons": {"bar": "missed, with only four measured junctions against the six needed, though those were 0.05 eV off on average", "least_change_taken_as_resolved": "0.2 eV"}}}, "limits": "The atoms are at rest and the interfaces abrupt. Each layer is taken as coherent and uniform, whether or not it could be grown so. This method's gaps are mostly too small, by up to about 0.3 eV in cubic III–V compounds, 0.5 in cubic II–VI ones and 0.9 in ZnO, so it can close a narrow gap that is really open. Against the centre of the top levels in cells of 256 atoms, in r²SCAN without spin–orbit coupling, an alloy's valence edge was mostly within 0.04 eV, but up to 0.12 too low in alloys of very unlike anions, whose highest, partly localised level lay up to 0.18 above it. The small cell also mixes the valleys, so the conduction edge can lie 0.3 eV above the cell's lowest level, and is then uncertain by about 0.1.", "definition": "A barrier is the step in energy that a carrier meets in passing from the first layer into the second, as the mean of the superlattice's two interfaces. For electrons it is the second layer's conduction edge less the first's, and for holes the first layer's valence edge less the second's.", "barriers_eV": {"HSE06": {"electrons": 0.062, "holes": -0.149}, "HSE06 with spin–orbit coupling": {"electrons": 0.062, "holes": -0.162}}, "alignment_as_calculated": "of type II, with electrons in the first layer and holes in the second, whose edges lie 0.79 eV apart, though its smaller barrier is near enough to zero for the method's error to change the type", "first_layer": {"material": "Si0.78125Ge0.21875", "cell": "one special quasirandom structure of 32 atoms", "unstrained_a_by_Vegards_law_A": 5.48, "mean_strain_in_plane_percent": -0.88, "strain_along_growth_axis_percent": 0.46, "mean_tensile_stress_in_plane_GPa": -1.4, "mean_bond_lengths_A": {"Ge–Ge": 2.423, "Si–Ge": 2.381, "Si–Si": 2.348}, "band_gap_eV": {"HSE06": 0.992, "HSE06 with spin–orbit coupling": 0.956}, "HSE06_valleys_above_conduction_edge_eV": {"Δ": [0.0, 0.0, 0.11], "X": [0.1, 0.13, 0.2], "L": [0.89, 0.89, 0.89, 0.9], "Γ": [2.12]}, "splitting_of_top_two_valence_bands_from_its_parents_under_this_strain_eV": 0.049, "small_cells_own_highest_level_above_the_valence_edge_eV": -0.003, "structure_before_relaxing": {"cell_A": [[7.682, 0.0, 0.0], [0.0, 7.682, 0.0], [0.0, 0.0, 11.051]], "symbols": ["Si", "Si", "Si", "Si", "Si", "Si", "Si", "Si", "Si", "Si", "Ge", "Si", "Si", "Si", "Ge", "Si", "Si", "Si", "Si", "Si", "Si", "Si", "Si", "Ge", "Ge", "Si", "Si", "Si", "Ge", "Ge", "Ge", "Si"], "positions_A": [[0.0, 0.0, 0.691], [1.92, 0.0, 2.072], [1.92, 1.92, 3.453], [0.0, 1.92, 4.835], [0.0, 0.0, 6.216], [1.92, 0.0, 7.598], [1.92, 1.92, 8.979], [0.0, 1.92, 10.36], [0.0, 3.841, 0.691], [1.92, 3.841, 2.072], [1.92, 5.762, 3.453], [0.0, 5.762, 4.835], [0.0, 3.841, 6.216], [1.92, 3.841, 7.598], [1.92, 5.762, 8.979], [0.0, 5.762, 10.36], [3.841, 0.0, 0.691], [5.762, 0.0, 2.072], [5.762, 1.92, 3.453], [3.841, 1.92, 4.835], [3.841, 0.0, 6.216], [5.762, 0.0, 7.598], [5.762, 1.92, 8.979], [3.841, 1.92, 10.36], [3.841, 3.841, 0.691], [5.762, 3.841, 2.072], [5.762, 5.762, 3.453], [3.841, 5.762, 4.835], [3.841, 3.841, 6.216], [5.762, 3.841, 7.598], [5.762, 5.762, 8.979], [3.841, 5.762, 10.36]]}, "structure_after_relaxing": {"cell_A": [[7.682, 0.0, 0.0], [0.0, 7.682, 0.0], [0.0, 0.0, 11.011]], "symbols": ["Si", "Si", "Si", "Si", "Si", "Si", "Si", "Si", "Si", "Si", "Ge", "Si", "Si", "Si", "Ge", "Si", "Si", "Si", "Si", "Si", "Si", "Si", "Si", "Ge", "Ge", "Si", "Si", "Si", "Ge", "Ge", "Ge", "Si"], "positions_A": [[0.0, 0.01, 0.698], [1.913, 0.023, 2.05], [1.914, 1.909, 3.435], [0.003, 1.913, 4.807], [-0.003, 0.007, 6.183], [1.913, 0.02, 7.54], [1.888, 1.913, 8.923], [0.0, 1.912, 10.326], [-0.004, 3.83, 0.694], [1.893, 3.816, 2.075], [1.911, 5.771, 3.441], [-0.019, 5.769, 4.837], [0.021, 3.836, 6.164], [1.893, 3.822, 7.564], [1.913, 5.768, 8.947], [0.004, 5.768, 10.373], [3.84, -0.013, 0.718], [5.769, 0.0, 2.07], [5.769, 1.913, 3.441], [3.839, 1.894, 4.781], [3.844, 0.011, 6.187], [5.769, 0.025, 7.545], [5.792, 1.89, 8.945], [3.84, 1.89, 10.298], [3.844, 3.853, 0.714], [5.789, 3.84, 2.095], [5.773, 5.768, 3.447], [3.862, 5.789, 4.812], [3.82, 3.832, 6.168], [5.79, 3.819, 7.572], [5.768, 5.797, 8.971], [3.835, 5.787, 10.349]]}}, "second_layer": {"material": "Si0.625Ge0.375", "cell": "one special quasirandom structure of 32 atoms", "unstrained_a_by_Vegards_law_A": 5.514, "mean_strain_in_plane_percent": -1.49, "strain_along_growth_axis_percent": 0.84, "mean_tensile_stress_in_plane_GPa": -2.4, "mean_bond_lengths_A": {"Ge–Ge": 2.42, "Si–Ge": 2.379, "Si–Si": 2.345}, "band_gap_eV": {"HSE06": 0.906, "HSE06 with spin–orbit coupling": 0.856}, "HSE06_valleys_above_conduction_edge_eV": {"Δ": [0.0, 0.0, 0.19], "X": [0.15, 0.13, 0.27], "L": [0.74, 0.75, 0.74, 0.75], "Γ": [2.08]}, "splitting_of_top_two_valence_bands_from_its_parents_under_this_strain_eV": 0.073, "small_cells_own_highest_level_above_the_valence_edge_eV": -0.003, "structure_before_relaxing": {"cell_A": [[7.682, 0.0, 0.0], [0.0, 7.682, 0.0], [0.0, 0.0, 11.184]], "symbols": ["Si", "Si", "Si", "Si", "Si", "Si", "Si", "Ge", "Si", "Si", "Si", "Si", "Si", "Si", "Ge", "Ge", "Ge", "Si", "Si", "Si", "Ge", "Si", "Ge", "Ge", "Ge", "Ge", "Ge", "Si", "Ge", "Ge", "Si", "Si"], "positions_A": [[0.0, 0.0, 0.699], [1.92, 0.0, 2.097], [1.92, 1.92, 3.495], [0.0, 1.92, 4.893], [0.0, 0.0, 6.291], [1.92, 0.0, 7.689], [1.92, 1.92, 9.087], [0.0, 1.92, 10.485], [0.0, 3.841, 0.699], [1.92, 3.841, 2.097], [1.92, 5.762, 3.495], [0.0, 5.762, 4.893], [0.0, 3.841, 6.291], [1.92, 3.841, 7.689], [1.92, 5.762, 9.087], [0.0, 5.762, 10.485], [3.841, 0.0, 0.699], [5.762, 0.0, 2.097], [5.762, 1.92, 3.495], [3.841, 1.92, 4.893], [3.841, 0.0, 6.291], [5.762, 0.0, 7.689], [5.762, 1.92, 9.087], [3.841, 1.92, 10.485], [3.841, 3.841, 0.699], [5.762, 3.841, 2.097], [5.762, 5.762, 3.495], [3.841, 5.762, 4.893], [3.841, 3.841, 6.291], [5.762, 3.841, 7.689], [5.762, 5.762, 9.087], [3.841, 5.762, 10.485]]}, "structure_after_relaxing": {"cell_A": [[7.682, 0.0, 0.0], [0.0, 7.682, 0.0], [0.0, 0.0, 11.121]], "symbols": ["Si", "Si", "Si", "Si", "Si", "Si", "Si", "Ge", "Si", "Si", "Si", "Si", "Si", "Si", "Ge", "Ge", "Ge", "Si", "Si", "Si", "Ge", "Si", "Ge", "Ge", "Ge", "Ge", "Ge", "Si", "Ge", "Ge", "Si", "Si"], "positions_A": [[0.009, 0.004, 0.747], [1.897, -0.006, 2.121], [1.91, 1.916, 3.475], [0.004, 1.912, 4.871], [0.007, -0.002, 6.251], [1.895, 0.022, 7.629], [1.903, 1.916, 8.988], [0.039, 1.915, 10.455], [0.029, 3.839, 0.722], [1.897, 3.848, 2.121], [1.906, 5.766, 3.481], [0.036, 5.767, 4.891], [0.026, 3.84, 6.225], [1.894, 3.817, 7.628], [1.93, 5.765, 9.01], [-0.017, 5.769, 10.461], [3.835, -0.021, 0.726], [5.787, 0.024, 2.102], [5.772, 1.896, 3.501], [3.838, 1.91, 4.82], [3.834, 0.003, 6.246], [5.786, -0.028, 7.626], [5.778, 1.896, 9.016], [3.804, 1.914, 10.397], [3.811, 3.865, 0.697], [5.786, 3.815, 2.1], [5.775, 5.787, 3.508], [3.806, 5.769, 4.841], [3.811, 3.836, 6.216], [5.786, 3.872, 7.624], [5.753, 5.787, 9.038], [3.857, 5.772, 10.404]]}}, "superlattice_before_relaxing": {"cell_A": [[7.682, 0.0, 0.0], [0.0, 7.682, 0.0], [0.0, 0.0, 33.197]], "symbols": ["Si", "Si", "Si", "Si", "Si", "Si", "Si", "Si", "Si", "Si", "Ge", "Si", "Si", "Si", "Ge", "Si", "Si", "Si", "Si", "Si", "Si", "Si", "Si", "Ge", "Ge", "Si", "Si", "Si", "Ge", "Ge", "Ge", "Si", "Si", "Si", "Si", "Si", "Si", "Si", "Ge", "Si", "Si", "Si", "Si", "Si", "Ge", "Si", "Si", "Si", "Si", "Si", "Si", "Si", "Si", "Si", "Si", "Ge", "Si", "Si", "Si", "Si", "Si", "Si", "Ge", "Ge", "Ge", "Si", "Si", "Si", "Ge", "Si", "Ge", "Ge", "Ge", "Ge", "Ge", "Si", "Ge", "Ge", "Si", "Si", "Si", "Si", "Si", "Si", "Si", "Si", "Si", "Si", "Ge", "Si", "Si", "Si", "Ge", "Ge", "Ge", "Si"], "positions_A": [[0.0, 0.01, 0.698], [1.913, 0.023, 2.05], [1.914, 1.909, 3.435], [0.003, 1.913, 4.807], [7.679, 0.007, 6.183], [1.913, 0.02, 7.54], [1.888, 1.913, 8.923], [0.0, 1.912, 10.326], [7.678, 3.83, 0.694], [1.893, 3.816, 2.075], [1.911, 5.771, 3.441], [7.663, 5.769, 4.837], [0.021, 3.836, 6.164], [1.893, 3.822, 7.564], [1.913, 5.768, 8.947], [0.004, 5.768, 10.373], [3.84, 7.669, 0.718], [5.769, 0.0, 2.07], [5.769, 1.913, 3.441], [3.839, 1.894, 4.781], [3.844, 0.011, 6.187], [5.769, 0.025, 7.545], [5.792, 1.89, 8.945], [3.84, 1.89, 10.298], [3.844, 3.853, 0.714], [5.789, 3.84, 2.095], [5.773, 5.768, 3.447], [3.862, 5.789, 4.812], [3.82, 3.832, 6.168], [5.79, 3.819, 7.572], [5.768, 5.797, 8.971], [3.835, 5.787, 10.349], [0.0, 0.01, 11.709], [1.913, 0.023, 13.06], [1.914, 1.909, 14.446], [0.003, 1.913, 15.818], [7.678, 3.83, 11.705], [1.893, 3.816, 13.085], [1.911, 5.771, 14.451], [7.663, 5.769, 15.847], [3.84, 7.669, 11.728], [5.769, 0.0, 13.08], [5.769, 1.913, 14.451], [3.839, 1.894, 15.792], [3.844, 3.853, 11.725], [5.789, 3.84, 13.106], [5.773, 5.768, 14.457], [3.862, 5.789, 15.823], [0.009, 0.004, 17.263], [1.897, 7.676, 18.636], [1.91, 1.916, 19.991], [0.004, 1.912, 21.387], [0.007, 7.68, 22.766], [1.895, 0.022, 24.145], [1.903, 1.916, 25.504], [0.039, 1.915, 26.971], [0.029, 3.839, 17.238], [1.897, 3.848, 18.637], [1.906, 5.766, 19.996], [0.036, 5.767, 21.407], [0.026, 3.84, 22.74], [1.894, 3.817, 24.144], [1.93, 5.765, 25.525], [7.665, 5.769, 26.976], [3.835, 7.661, 17.242], [5.787, 0.024, 18.617], [5.772, 1.896, 20.017], [3.838, 1.91, 21.336], [3.834, 0.003, 22.762], [5.786, 7.654, 24.141], [5.778, 1.896, 25.531], [3.804, 1.914, 26.913], [3.811, 3.865, 17.213], [5.786, 3.815, 18.616], [5.775, 5.787, 20.024], [3.806, 5.769, 21.357], [3.811, 3.836, 22.732], [5.786, 3.872, 24.14], [5.753, 5.787, 25.554], [3.857, 5.772, 26.92], [0.009, 0.004, 28.384], [1.897, 7.676, 29.757], [1.91, 1.916, 31.112], [0.004, 1.912, 32.508], [0.029, 3.839, 28.359], [1.897, 3.848, 29.758], [1.906, 5.766, 31.117], [0.036, 5.767, 32.528], [3.835, 7.661, 28.363], [5.787, 0.024, 29.738], [5.772, 1.896, 31.138], [3.838, 1.91, 32.457], [3.811, 3.865, 28.334], [5.786, 3.815, 29.737], [5.775, 5.787, 31.145], [3.806, 5.769, 32.478]]}, "superlattice_after_relaxing": {"cell_A": [[7.682, 0.0, 0.0], [0.0, 7.682, 0.0], [0.0, 0.0, 33.197]], "symbols": ["Si", "Si", "Si", "Si", "Si", "Si", "Si", "Si", "Si", "Si", "Ge", "Si", "Si", "Si", "Ge", "Si", "Si", "Si", "Si", "Si", "Si", "Si", "Si", "Ge", "Ge", "Si", "Si", "Si", "Ge", "Ge", "Ge", "Si", "Si", "Si", "Si", "Si", "Si", "Si", "Ge", "Si", "Si", "Si", "Si", "Si", "Ge", "Si", "Si", "Si", "Si", "Si", "Si", "Si", "Si", "Si", "Si", "Ge", "Si", "Si", "Si", "Si", "Si", "Si", "Ge", "Ge", "Ge", "Si", "Si", "Si", "Ge", "Si", "Ge", "Ge", "Ge", "Ge", "Ge", "Si", "Ge", "Ge", "Si", "Si", "Si", "Si", "Si", "Si", "Si", "Si", "Si", "Si", "Ge", "Si", "Si", "Si", "Ge", "Ge", "Ge", "Si"], "positions_A": [[0.003, 0.01, 0.687], [1.917, 0.03, 2.037], [1.915, 1.909, 3.432], [0.002, 1.913, 4.8], [7.679, 0.005, 6.177], [1.913, 0.019, 7.537], [1.888, 1.912, 8.923], [0.001, 1.909, 10.328], [7.681, 3.831, 0.696], [1.9, 3.811, 2.067], [1.917, 5.773, 3.427], [7.663, 5.77, 4.822], [0.021, 3.837, 6.157], [1.893, 3.821, 7.562], [1.913, 5.769, 8.949], [0.004, 5.77, 10.378], [3.838, 7.691, 0.687], [5.766, 0.001, 2.052], [5.769, 1.912, 3.429], [3.841, 1.892, 4.776], [3.845, 0.011, 6.184], [5.77, 0.024, 7.542], [5.794, 1.888, 8.946], [3.84, 1.889, 10.303], [3.843, 3.833, 0.685], [5.783, 3.84, 2.083], [5.768, 5.77, 3.434], [3.863, 5.79, 4.807], [3.821, 3.831, 6.163], [5.793, 3.818, 7.571], [5.768, 5.798, 8.973], [3.836, 5.788, 10.356], [-0.0, 0.01, 11.718], [1.912, 0.022, 13.073], [1.909, 1.912, 14.455], [0.007, 1.911, 15.841], [7.678, 3.829, 11.704], [1.886, 3.816, 13.09], [1.904, 5.767, 14.465], [7.661, 5.769, 15.877], [3.841, 7.668, 11.74], [5.77, 0.0, 13.096], [5.773, 1.917, 14.468], [3.834, 1.917, 15.796], [3.845, 3.852, 11.736], [5.796, 3.838, 13.113], [5.779, 5.763, 14.47], [3.863, 5.764, 15.822], [-0.002, 0.01, 17.229], [1.893, 7.686, 18.611], [1.904, 1.913, 19.984], [0.005, 1.911, 21.387], [0.008, 7.677, 22.762], [1.894, 0.022, 24.143], [1.902, 1.917, 25.504], [0.041, 1.916, 26.98], [0.025, 3.831, 17.202], [1.89, 3.836, 18.619], [1.904, 5.767, 19.969], [0.039, 5.768, 21.393], [0.028, 3.843, 22.735], [1.894, 3.819, 24.141], [1.93, 5.765, 25.527], [7.665, 5.769, 26.985], [3.844, 7.69, 17.224], [5.79, 0.028, 18.611], [5.778, 1.895, 20.014], [3.836, 1.91, 21.326], [3.832, 0.001, 22.754], [5.786, 7.653, 24.139], [5.779, 1.896, 25.533], [3.802, 1.914, 26.917], [3.814, 3.832, 17.205], [5.792, 3.808, 18.607], [5.776, 5.786, 20.011], [3.802, 5.769, 21.34], [3.808, 3.837, 22.723], [5.786, 3.875, 24.136], [5.753, 5.788, 25.556], [3.856, 5.774, 26.924], [0.012, 0.004, 28.396], [1.897, 7.673, 29.78], [1.915, 1.92, 31.129], [-0.0, 1.92, 32.509], [0.03, 3.841, 28.376], [1.903, 3.852, 29.775], [1.909, 5.764, 31.151], [0.026, 5.762, 32.55], [3.831, 7.66, 28.373], [5.786, 0.025, 29.745], [5.766, 1.893, 31.146], [3.841, 1.894, 32.485], [3.809, 3.868, 28.339], [5.78, 3.817, 29.75], [5.772, 5.792, 31.158], [3.815, 5.789, 32.516]]}, "run_times": ["r²SCAN+rVV10 relaxation of a strained layer in VASP, 2 runs (32 atoms): 1,111 to 1,399 s each on 16 vCPUs (AMD EPYC, Intel Xeon).", "r²SCAN and HSE06 levels of a strained layer in VASP, 2 runs (32 atoms): 829 to 1,446 s each on 16 vCPUs (AMD EPYC).", "r²SCAN levels of a strained layer, without and with spin–orbit coupling, in VASP, 2 runs (32 atoms): 353 to 461 s each on 16 vCPUs (Intel Xeon).", "r²SCAN relaxation of the superlattice in VASP (96 atoms): 497 s on 60 vCPUs (AMD EPYC)."]}